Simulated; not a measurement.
{"material": "amorphous Si₆₀Mg₄₀ oxynitride with 46% N", "nominal_atomic_percent": {"Mg": 17.39, "N": 26.01, "O": 30.53, "Si": 26.08}, "how_its_cells_were_made": "The learned potential PET-MAD-S 1.6 cooled 6 melts of about 100 atoms (starting temperature 3700 to 3900 K) at 82 to 86 K/ps, with its pressure corrected to DFT's, to 45% of their starting temperature, and then to 300 K in a few ps. VASP, in r²SCAN+rVV10 without spin, then relaxed each glass's atoms and volume at 0 K. Springs kept the hot anions from pairing. So fast a quench leaves more disorder than a real glass has, and the composition may really crystallise or unmix.", "cell": "Number 2 of 6. One cell's values scatter about the glass's.", "atoms_in_the_cell": {"Mg": 18, "N": 26, "O": 31, "Si": 26}, "structure": {"method": "A learned potential's quench, last relaxed in r²SCAN+rVV10 by our DFT code.", "cubic_cell_side_angstrom": 10.517, "positions_angstrom": {"Mg": [[9.47, 5.18, 1.05], [3.34, 4.26, 2.13], [1.72, 6.81, 8.86], [5.49, 8.73, 5.67], [2.95, 9.32, 7.49], [1.27, 6.84, 1.44], [1.34, 10.43, 1.45], [6.62, 1.03, 3.14], [8.76, 9.54, 2.0], [1.91, 1.43, 8.67], [7.32, 3.54, 2.35], [7.52, 7.3, 10.25], [9.01, 2.98, 8.1], [0.92, 5.59, 4.42], [3.62, 6.06, 6.55], [4.48, 6.61, 10.47], [1.63, 0.24, 5.23], [9.54, 7.46, 7.11]], "N": [[3.42, 9.26, 5.47], [9.45, 5.97, 5.18], [3.16, 2.2, 4.91], [7.82, 6.54, 7.34], [9.03, 1.06, 7.56], [3.96, 2.34, 2.09], [5.97, 4.53, 0.95], [4.58, 8.35, 3.21], [10.08, 3.23, 0.61], [6.35, 3.21, 4.12], [5.01, 5.53, 3.22], [7.92, 5.6, 2.58], [0.89, 8.65, 4.62], [0.42, 1.88, 4.85], [7.49, 1.83, 1.15], [8.02, 3.75, 6.44], [2.8, 6.62, 4.59], [0.77, 3.28, 8.62], [7.91, 1.22, 5.06], [2.73, 0.55, 10.44], [1.41, 0.11, 7.28], [6.58, 9.99, 6.8], [5.7, 5.75, 9.05], [9.35, 9.4, 6.28], [2.53, 0.11, 3.15], [6.05, 7.3, 1.18]], "O": [[1.51, 4.14, 6.0], [4.8, 9.62, 0.8], [10.43, 7.48, 8.9], [8.85, 8.09, 3.65], [8.9, 8.39, 0.41], [7.15, 3.16, 9.32], [0.9, 8.6, 0.69], [8.17, 5.45, 10.13], [5.09, 7.29, 6.89], [6.82, 0.41, 9.43], [10.22, 9.97, 9.2], [6.86, 9.71, 2.42], [4.49, 10.02, 8.63], [3.17, 8.17, 9.71], [2.63, 5.29, 8.08], [10.44, 6.18, 2.68], [9.58, 10.4, 3.73], [0.96, 5.42, 0.04], [2.09, 7.57, 6.96], [3.2, 2.8, 7.48], [4.98, 2.04, 10.18], [6.7, 5.76, 5.15], [6.48, 8.31, 8.89], [3.13, 6.39, 1.77], [2.5, 3.27, 0.21], [4.88, 0.42, 3.89], [4.5, 4.41, 5.74], [9.98, 0.51, 1.28], [1.75, 4.03, 3.46], [5.65, 2.18, 6.44], [9.07, 2.4, 2.95]], "Si": [[9.82, 9.04, 4.65], [3.72, 9.69, 10.11], [5.67, 8.76, 1.89], [6.72, 4.7, 9.94], [3.58, 1.98, 0.5], [3.83, 6.76, 3.25], [10.29, 10.46, 7.61], [4.2, 2.8, 6.15], [10.24, 8.62, 10.05], [0.91, 3.78, 10.28], [3.6, 1.45, 3.4], [6.16, 9.87, 8.4], [9.46, 1.48, 4.25], [2.2, 8.01, 5.37], [6.61, 1.84, 10.2], [5.66, 4.69, 4.53], [7.06, 2.67, 5.6], [1.61, 3.02, 4.72], [3.74, 9.68, 3.87], [6.32, 5.82, 1.98], [9.24, 1.95, 1.3], [6.29, 6.85, 7.92], [1.94, 3.93, 7.59], [8.05, 5.41, 6.08], [9.04, 6.42, 3.58], [8.09, 0.16, 6.48]]}}, "density": {"method": "The volume that VASP's r²SCAN+rVV10 gave after the learned potential's quench.", "known_error": "It was 4% from the measured density (root mean square) in 45 oxide glasses and dense films.", "g_per_cm3": 2.89}, "thermal_conductivity": {"method": "Calculated by the harmonic theory of Allen and Feldman, in r²SCAN+rVV10 without spin, by our plane-wave PAW DFT code. That relaxed the cell's atoms again at its volume, to 0.003 eV/Å, and found its force constants by perturbation theory, at 500 eV and Γ. They were interpolated to 4×4×4 wavevectors, with the long-ranged forces of the Born charges. A mode's diffusivity sums its couplings to the others by the heat flux, and we gave that sum's delta function a Gaussian's standard deviation of 1.5 meV, which is four spacings of the lower half of the modes. The modes have Bose–Einstein statistics, and the structure is frozen at every temperature. Anharmonicity, the long free paths of sound waves, any electrons' heat and a film's interfaces are left out.", "known_error": "It usually reads low, and it failed its check on films. For about 55 bulk oxide glasses at room temperature, it gave a median 0.8 of the measured value, and 0.65 to 1.1 for eight in ten. About a quarter of those were measured as diffusivities, which we multiplied by our own heat capacities. For 19 oxide and nitride films the median was 0.8 too, but that range was 0.5 to 1.6, and it predicted the changes between one laboratory's films no better than assuming none. In–Zn and In–Ga–Zn oxides read 0.45 to 0.75, and no oxide of Hf or Zr could be checked. Other temperatures are nearly unchecked, and the cold values can be much lower still, as Si₃N₄'s was at 100 K.", "at_300_k_w_per_m_k": 1.21, "along_x_y_and_z_at_300_k_w_per_m_k": [1.2, 1.24, 1.18], "by_temperature_w_per_m_k": {"100 K": 0.508, "150 K": 0.776, "200 K": 0.968, "250 K": 1.11, "300 K": 1.21, "400 K": 1.34, "500 K": 1.42, "600 K": 1.47}}, "dielectric_response": {"method": "Perturbation theory in r²SCAN+rVV10 by our DFT code, on a shifted 2×2×2 mesh, with the ions' part from the harmonic modes at Γ. One soft mode can dominate that part in a cell.", "known_error": "These weren't themselves checked against measurements. In 356 oxide cells both constants were a median 2% above those of a method in VASP, whose static constant erred by about 25% against measured oxides. That one was 1.6 to 1.8 times too high for five of nine films with much La or Zr, and only 0.4 to 0.6 of the four highest measured constants, those of Nb₂O₅, SrTa₂O₆, LaLuO₃ and a bismuth borate.", "electronic_dielectric_constant": 3.21, "static_dielectric_constant": 8.2, "mean_born_charges_e": {"Mg": 2.07, "N": -2.22, "O": -1.91, "Si": 3.06}}, "run_times": ["r²SCAN+rVV10 relaxation, perturbation theory with a field and Allen–Feldman sums in our DFT code (101 atoms): 386 s on 16 vCPUs (AMD EPYC)."]}